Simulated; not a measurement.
{"formula": "TbVO4", "space_group": "I4_1/amd", "property": "the elastic constants, and the bulk, shear and Young's moduli", "method": {"name": "small strains, starting from the crystal as relaxed in MS2", "program": "VASP 6.6.1", "run_in": "MS2", "as_run": ["VASP strained the relaxed crystal, in MS2."], "in_general": "The cell is strained slightly along each independent direction, its atoms are relaxed, and the elastic constants are read from the stresses, in the ground state's own method and magnetic order. The moduli are Hill's means for a dense polycrystal at 0 K. They say how a perfect crystal gives at first, and nothing of when it yields or breaks. Our DFT code, VASP or ABINIT gives the forces and stresses, and our own scripts fit the constants to them. Outside our DFT code they also relax the atoms, and they correct VASP's stress for its cutoff.", "caveats": ["Our PAW files hold the 4f electrons of Tb in the core, as those of a trivalent ion, so its 4f moments and levels are left out unless a method treats that shell by name."]}, "notes": ["VASP strained the relaxed crystal, in MS2."], "caution": "Some of these results are doubtful; see the notes after them.", "structure": {"origin_choice": 2, "cell": {"a": 7.142, "c": 6.27}, "sites": [["Tb", "4a", 0, 0.75, 0.125], ["V", "4b", 0, 0.25, 0.375], ["O", "16h", 0, 0.066, 0.2009]], "relaxed_in": "MS2", "starting_structure": "a measured one from the Crystallography Open Database"}, "values": {"bulk_modulus_in_GPa": 141, "shear_modulus_in_GPa": 50, "Young's_modulus_in_GPa": 134}, "notes_on_the_results": {"notes": ["Elastic constants in GPa (atoms relaxed under strains of about 1%, x along a and y in the plane of a and b): C₁₁ = 246, C₁₂ = 52.9, C₁₃ = 93.9, C₃₃ = 318, C₄₄ = 45.7, C₆₆ = 17.1.", "A polycrystal, by Hill's mean: bulk modulus 141 GPa, shear modulus 50.0 GPa, Young's modulus 134 GPa, Poisson's ratio 0.34. The crystal is so anisotropic that the mean is only a rough guide, since Reuss's and Voigt's bounds put the shear modulus between 40.4 and 59.6 GPa."]}, "run_times": {"this_calculation": ["The learned potential PET-OMat, finite-difference Hessian to precondition DFT's relaxation, 4 runs (12 atoms): 9 to 11 s each on 4 vCPUs (Intel Xeon), summing to 39 s.", "VASP, MS2 relaxation in a fixed cell for the elastic constants, 4 runs (12 atoms, 5×5×5 k-mesh): from 4.7 min (3 steps) to 12 min (4 steps) on 16 vCPUs, summing to 33 min.", "Together these used 8.9 vCPU-hours."]}}